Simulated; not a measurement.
{"formula": "Rb3TlOs2O8", "space_group": "P-3m1", "property": "relaxed structure and formation energy", "method": {"name": "r²SCAN", "program": "our DFT code", "known_error": "On oxides and halides in our tests, it missed measured formation enthalpies by 0.07 eV per atom and volumes by 1% on average. Its competing phases and elements may have used any of our builds. Put on one zero, their energies agreed within 0.13 meV per atom in nine of ten, but about one magnetic run in fifty ended in another state."}, "notes": ["A learned potential took the relaxation's first steps, and DFT finished it. No distortion of lower symmetry was looked for, except any that an order of spins or orbitals brings, so the crystal may be unstable against one.", "The values with spin–orbit coupling rest on a further run, with no atom moved and the spins started along c. All the others leave it out. In our tests on six compounds, our DFT code and VASP differed by 0.01 eV per atom on average in the coupling's effect on the formation energy.", "The hull is built from a list of measured and predicted phases of these elements, in the same method. Most of those were relaxed by a learned potential and then loosely by DFT, which in a few left the potential's cell as it was.", "In our tests the cohesive energies of 22 transition metals missed by 0.4 eV per atom on average, and a compound carries its elements' errors in proportion.", "Without spin–orbit coupling, which lowers free atoms of Tl, Pb, Bi and Po, the cohesive energy is too high.", "A label such as Rb1 counts that element's sites, in the structure's order.", "The formation energy is relative to bcc Rb, hcp Tl, hcp Os and O₂ molecules.", "Our list of phases has no other structure of this formula, so none was compared.", "Its gap is called direct or indirect in the zone of the magnetic cell, which is twice as large as the crystal's primitive cell and folds its bands.", "With spin–orbit coupling a gap in r²SCAN is usually too narrow, so it needn't be nearer the real one than the gap without.", "The magnetic orders were compared without spin–orbit coupling, which is strong on Os, and can change which is lowest.", "r²SCAN can choose the wrong magnetic order, or give one to a crystal that really has none."], "caution": "Some of these results are doubtful; see the notes after them.", "values": {"formation_energy_eV_per_atom": -1.346, "energy_above_hull_meV_per_atom": 79, "cohesive_energy_eV_per_atom": 4.44, "band_gap_eV": 1.2, "gap_is_direct": false, "least_direct_gap_eV": 1.24, "density_g_per_cm3": 5.69, "volume_Å3_per_atom": 20.19, "magnetic_order": "antiferromagnetic", "kind_of_order_is_decided_in_this_method": true, "net_moment_μB_per_formula_unit": 0.0, "formation_energy_with_spin_orbit_eV_per_atom": -1.335, "band_gap_with_spin_orbit_eV": 0.95, "dimensions_of_bonding": 3, "is_polar": false, "nearest_neighbours_Å": {"Os–O": 1.76, "Tl–O": 2.68, "Rb–O": 2.7}, "neighbours": {"Rb1": "12 O (6 at 3.05 and 6 at 3.63 Å) [distorted RbO₁₂ icosahedron]", "Rb2": "10 O (1 at 2.70, 6 at 3.20 and 3 at 3.48 Å)", "Tl": "6 O at 2.68 Å [TlO₆ octahedron, angles 80 to 100°]", "Os": "4 O (1 at 1.76 and 3 at 1.80 Å) [OsO₄ tetrahedron, angles 105 to 114°]", "O1": "1 Os at 1.76 Å and 4 Rb (1 at 2.70 and 3 at 3.63 Å)", "O2": "1 Os at 1.80 Å, 1 Tl at 2.68 Å (Os–O–Tl 161°) and 4 Rb (1 at 3.05, 2 at 3.20 and 1 at 3.48 Å)"}, "shortest_distances_of_other_pairs_Å": {"Rb–Os": 3.8, "Rb–Tl": 3.84}, "lowest_mixture_of_other_formulas": [{"formula": "Rb2OsO4", "space_group": "Cmc2_1", "share_of_atoms": 0.75, "formation_energy_eV_per_atom": -1.563, "structure_is_from": "our own calculations"}, {"formula": "Tl3OsO5", "space_group": "P3_1", "share_of_atoms": 0.129, "formation_energy_eV_per_atom": -0.978, "structure_is_by_analogy": true}, {"formula": "Tl8Os8O25", "space_group": "P1", "share_of_atoms": 0.098, "formation_energy_eV_per_atom": -1.073, "structure_is_by_analogy": true}, {"formula": "Tl4OsO5", "space_group": "I4/m", "share_of_atoms": 0.024, "formation_energy_eV_per_atom": -0.92, "structure_is_from": "our own calculations"}], "energy_above_that_mixture_meV_per_atom": 79}, "structure": {"cell": {"a": 6.288, "c": 8.256}, "sites": [["Rb", "1a", 0, 0, 0], ["Rb", "2d", "1/3", "2/3", 0.3472], ["Tl", "1b", 0, 0, 0.5], ["Os", "2d", "1/3", "2/3", 0.8071], ["O", "2d", "1/3", "2/3", 0.0208], ["O", "6i", 0.1819, 0.8181, 0.7188]], "relaxed_in": "r²SCAN", "before_relaxation": {"source": "a calculated one from the Alexandria database", "space_group": "P-3m1", "cell": {"a": 6.455, "c": 8.394}, "sites": [["Rb", "1a", 0, 0, 0], ["Rb", "2d", "1/3", "2/3", 0.3385], ["Tl", "1b", 0, 0, 0.5], ["Os", "2d", "1/3", "2/3", 0.8017], ["O", "2d", "1/3", "2/3", 0.0143], ["O", "6i", 0.1831, 0.8169, 0.716]]}}, "notes_on_the_results": {"notes": ["Through its 6 O, Tl shares corners with 6 Os. Through its 4 O, Os shares corners with 3 Tl. That count leaves out Rb.", "Without a U, the gap in r²SCAN of a compound with moments on an open d shell can be several times too narrow."]}, "run_times": {"relaxation_and_ground_state": ["The learned potential PET-MAD, first guess at the structure, which DFT may not use (14 atoms): 10 s on 4 vCPUs (Intel Xeon).", "Our DFT code, r²SCAN single point, 8 runs: from 4 s (14 atoms, 36 k-points, light settings) to 30 s (14 atoms, 144 k-points, spin-polarised) on 4 vCPUs, summing to 1.7 min.", "Our DFT code, r²SCAN single point, 6 runs (28 atoms, spin-polarised): from 8 s (18 k-points, light settings) to 16 s (72 k-points) on 16 vCPUs, summing to 64 s.", "Our DFT code, r²SCAN relaxation (14 atoms, 36 k-points, spin-polarised, 5 steps): 7 s on 16 vCPUs (Intel Xeon).", "Our DFT code, r²SCAN single point with band energies, 3 runs (28 atoms, spin-polarised): from 11 s (16 k-points, bands at 14 k-points) to 53 s (72 k-points, bands at 39 k-points) on 16 vCPUs, summing to 1.7 min.", "Our DFT code, r²SCAN+SOC single point with band energies, 2 runs (28 atoms, 16 k-points): 24 s (bands at 14 k-points) and 63 s (with a search for the band edges over many further k-points) on 16 vCPUs.", "Together these used 77 vCPU-minutes."]}}